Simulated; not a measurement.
{"material": "amorphous SiO₂/largely crystalline HfO₂ with an oxide layer of 50% Bi and 50% Zr", "family": "dipole layers between amorphous silica and largely crystalline hafnia", "design": {"dopant": "Bi", "codopant": "Zr", "share": 50}, "added_cations_1e14_per_cm2": {"Bi": 3.63, "Zr": 3.63}, "method": "Learned potentials made this structure. NEP89 quenched the two films, and PET-MAD relaxed them, and then, with every mass set to 25 u, melted the middle of the stack at 5000 K, held it at 3200 K for 4.5 ps, cooled it to 1400 K in 9 ps and then to 100 K, and relaxed it. r²SCAN at 500 eV (PAW, Γ point, dipole correction) then relaxed it for up to 12 steps, towards 0.12 eV/Å. Atoms tagged 0 stayed where the potentials put them, and those tagged 2 moved as one body. The undoped stacks' and crystalline oxides' values were calculated beforehand in the DFT code, with the same PAW files. A threshold shift is the vacuum step of a blank, which is the same stack with a layer of HfO₂, less this stack's.", "check_against_measurements": "This method missed its check: for six elements, differences between mean shifts were 0.32 V off, where 0.25 was allowed and predicting no change gives 0.44. That supports a large change's direction, and not its size. The other quantities are unchecked. No measured shift was compared for Bi. No measured shift was compared for Zr.", "limits": "There is no silicon channel, gate metal or fixed charge, and the layer was put at the interface by hand. The potentials have no explicit long-range electrostatics. PET-MAD's energies favour large dipoles more than r²SCAN's do, so it probably exaggerates differences between layers. The slab's free faces can set its gap. The melt's height is fixed by an assumed volume for each oxide, which the added thickness mostly repeats.", "note": "This is one small glass. Its step scatters from glass to glass by 0.6 to 1.2 V, depending on the layer, so only the mean of many is a prediction. A state's shares are as the DFT code divides it among the atoms, and another division would give other shares.", "zero_of_the_shifts": "The blank only adds HfO₂ to HfO₂, which should shift nothing, yet its vacuum step lies 0.26 ± 0.05 V from that of the stack with no layer, for an unknown cause. So the zero of these shifts is unsure by about that much, and those from the blank were mostly more negative than the measured ones.", "threshold_shift_of_all_cells_V": {"mean": -0.333, "standard_error": 0.068, "cells": 127, "mean_from_the_stack_with_no_layer": -0.069}, "r2SCAN": {"vacuum_step_hafnia_less_silica_eV": -1.811, "slab_gap_eV": 3.735, "highest_filled_state_shares": {"O": 0.82, "Si": 0.03, "Hf": 0.0, "Bi": 0.15, "Zr": 0.0}, "lowest_empty_state_shares": {"O": 0.43, "Si": 0.01, "Hf": 0.07, "Bi": 0.36, "Zr": 0.13}, "threshold_shift_V": -0.192, "largest_force_left_eV_per_angstrom": 0.09, "dopants": {"Bi": {"effective_coordination_number": 3.65, "oxygen_bond_angstrom": 2.208, "share_of_its_oxygens_on_Si": 0.5, "share_of_its_oxygens_on_Hf": 0.25}, "Zr": {"effective_coordination_number": 5.3, "oxygen_bond_angstrom": 2.086, "share_of_its_oxygens_on_Si": 0.33, "share_of_its_oxygens_on_Hf": 0.56}}, "Si_O_Si_bridges": 40, "oxygens_on_one_Si": 16, "O_O_bonds": 0}, "structure_from_the_learned_potentials": {"cell_angstrom": [10.5, 10.5, 30.0], "elements": "O O Si O Si Si Si O O O O Si O O O O O O O Si O Si O Si O Si Si O O Si O Si O O O O O Si O O Si O Si Si O O Si O O O O Si Si O O O Si O Si O O O O O O O O Si O Si Si O Hf O O Hf O Hf O O Hf O Hf O O O O O Hf Hf O O Hf O O O O Hf O O Hf O O O O O O O Hf Hf O O O O Hf O Hf O Hf Hf O O Hf Hf Hf O O Hf O O Hf O Hf O O O O Hf O Hf O O O O O O O Bi O Zr Zr O Bi Bi Zr O Bi Zr O O O O O O O O", "tags": "0111000110110110100101010110110110111100010001011111101100011000100111012211111112222121122112112121121111221221212222211222112122222111221121211111111111111111111111", "positions_angstrom": [[1.367, 3.552, 9.163], [1.291, 5.568, 10.968], [6.949, 4.787, 9.638], [4.32, 5.132, 12.762], [2.68, 0.043, 7.368], [1.785, 3.06, 7.666], [7.221, 2.867, 6.052], [3.423, 1.193, 12.57], [9.256, 10.304, 10.974], [1.906, 1.447, 7.6], [6.892, 1.007, 10.897], [5.92, 4.839, 15.798], [5.672, 4.278, 8.755], [7.894, 1.75, 15.272], [5.123, 6.043, 15.055], [3.459, 10.0, 8.714], [1.092, 1.257, 13.744], [0.466, 3.497, 6.741], [2.461, 7.602, 8.693], [1.86, 1.574, 12.349], [6.526, 1.433, 5.65], [10.178, 3.006, 17.599], [8.234, 2.994, 7.404], [7.683, 10.128, 10.662], [9.153, 5.465, 6.674], [4.549, 6.472, 13.617], [6.729, 8.692, 13.295], [6.089, 9.77, 6.884], [7.885, 8.286, 14.354], [6.983, 2.52, 11.394], [8.081, 5.749, 8.992], [0.295, 9.792, 10.956], [1.654, 3.089, 11.793], [5.876, 3.805, 6.264], [0.675, 8.659, 12.081], [4.167, 7.703, 16.928], [6.055, 5.485, 10.827], [1.945, 4.139, 10.574], [10.291, 7.312, 7.987], [7.688, 7.738, 7.462], [4.943, 3.433, 7.575], [5.759, 9.894, 13.868], [8.811, 6.591, 7.795], [9.366, 3.856, 6.521], [3.839, 0.305, 6.22], [3.776, 8.421, 10.832], [5.399, 0.698, 6.616], [3.554, 4.337, 10.416], [9.404, 3.769, 14.33], [7.826, 2.508, 12.765], [1.307, 4.372, 15.476], [10.221, 4.706, 15.368], [7.966, 3.034, 14.259], [5.242, 8.067, 8.674], [7.696, 3.507, 10.316], [6.971, 5.469, 16.814], [3.756, 8.474, 9.246], [8.5, 3.417, 5.132], [6.584, 8.789, 8.052], [5.49, 3.066, 11.667], [10.25, 1.804, 16.452], [1.533, 9.385, 7.071], [3.312, 3.668, 7.365], [7.314, 9.8, 9.1], [7.194, 9.046, 11.775], [0.505, 9.265, 9.464], [5.182, 1.82, 7.807], [8.915, 0.827, 16.108], [9.438, 2.275, 18.822], [4.842, 4.518, 11.369], [1.046, 8.33, 8.25], [1.258, 0.563, 11.209], [8.379, 9.721, 23.334], [4.881, 0.657, 24.861], [9.902, 4.89, 19.344], [9.492, 8.042, 15.603], [3.102, 9.219, 19.143], [4.935, 5.475, 19.604], [8.266, 9.476, 21.207], [1.103, 7.03, 20.538], [9.974, 3.187, 20.716], [10.126, 5.589, 23.052], [1.374, 4.47, 23.338], [3.129, 0.333, 23.049], [3.127, 5.58, 23.043], [8.245, 0.173, 17.38], [10.129, 0.338, 23.041], [3.193, 1.369, 19.142], [1.444, 5.445, 19.287], [6.629, 7.056, 24.434], [1.377, 0.655, 24.862], [8.47, 7.085, 20.22], [4.921, 0.322, 19.464], [1.374, 3.097, 24.812], [3.313, 4.145, 18.993], [6.71, 4.407, 19.298], [4.874, 3.099, 24.816], [8.162, 5.811, 18.474], [3.126, 3.055, 22.856], [4.846, 9.459, 21.1], [6.685, 2.917, 20.742], [8.376, 5.909, 24.868], [8.823, 7.409, 17.334], [1.482, 9.447, 21.198], [9.495, 4.304, 16.843], [1.426, 4.259, 21.102], [10.127, 8.312, 22.855], [6.628, 8.31, 22.851], [6.659, 8.081, 20.7], [10.128, 7.059, 24.44], [4.878, 5.907, 24.857], [3.105, 7.229, 13.62], [10.129, 3.062, 22.854], [8.325, 4.2, 21.317], [3.129, 7.054, 24.431], [3.128, 8.306, 22.847], [10.129, 1.805, 24.436], [6.63, 0.338, 23.044], [6.629, 1.803, 24.439], [3.085, 2.803, 20.658], [8.438, 1.717, 20.961], [8.379, 0.655, 24.862], [1.378, 9.72, 23.333], [3.128, 1.804, 24.44], [10.037, 8.282, 20.768], [4.83, 4.221, 21.181], [8.377, 8.351, 24.807], [3.158, 8.012, 20.767], [4.877, 8.348, 24.805], [8.38, 3.097, 24.809], [4.877, 4.466, 23.337], [6.629, 5.585, 23.046], [8.378, 4.472, 23.339], [1.016, 8.511, 15.549], [6.563, 1.524, 19.212], [6.302, 6.942, 18.88], [1.38, 8.349, 24.806], [4.879, 9.72, 23.333], [4.845, 1.747, 20.974], [8.266, 0.367, 19.433], [1.38, 5.908, 24.863], [10.084, 9.784, 19.415], [6.623, 3.058, 22.858], [6.64, 9.457, 19.197], [2.725, 1.858, 16.118], [1.32, 6.535, 17.6], [1.177, 1.792, 20.63], [4.696, 0.91, 15.458], [4.71, 3.964, 16.468], [2.329, 8.21, 17.192], [2.738, 3.664, 16.743], [9.957, 6.222, 14.918], [3.73, 9.532, 12.692], [1.147, 6.693, 12.746], [1.296, 0.228, 15.457], [4.994, 6.904, 21.075], [6.105, 8.427, 17.127], [1.526, 0.14, 19.46], [1.157, 3.438, 18.082], [9.673, 10.177, 15.27], [1.445, 10.174, 17.472], [3.237, 6.585, 19.342], [6.702, 3.949, 14.675], [5.051, 10.43, 17.315], [5.66, 7.481, 13.021], [3.172, 9.984, 15.086]]}, "structure_after_r2SCAN": {"cell_angstrom": [10.5, 10.5, 30.0], "elements": "O O Si O Si Si Si O O O O Si O O O O O O O Si O Si O Si O Si Si O O Si O Si O O O O O Si O O Si O Si Si O O Si O O O O Si Si O O O Si O Si O O O O O O O O Si O Si Si O Hf O O Hf O Hf O O Hf O Hf O O O O O Hf Hf O O Hf O O O O Hf O O Hf O O O O O O O Hf Hf O O O O Hf O Hf O Hf Hf O O Hf Hf Hf O O Hf O O Hf O Hf O O O O Hf O Hf O O O O O O O Bi O Zr Zr O Bi Bi Zr O Bi Zr O O O O O O O O", "tags": "0111000110110110100101010110110110111100010001011111101100011000100111012211111112222121122112112121121111221221212222211222112122222111221121211111111111111111111111", "positions_angstrom": [[1.367, 3.552, 9.163], [1.11, 5.633, 10.893], [6.919, 4.825, 9.647], [4.239, 5.088, 12.763], [2.68, 0.043, 7.368], [1.785, 3.06, 7.666], [7.221, 2.867, 6.052], [3.106, 1.35, 12.911], [9.177, 10.254, 10.993], [1.906, 1.447, 7.6], [6.889, 1.06, 10.904], [5.454, 5.07, 15.847], [5.672, 4.278, 8.755], [7.42, 2.132, 15.306], [4.581, 6.224, 15.098], [3.459, 10.0, 8.714], [0.591, 1.485, 13.668], [0.466, 3.497, 6.741], [2.461, 7.602, 8.693], [1.595, 1.701, 12.42], [6.526, 1.433, 5.65], [9.631, 3.41, 17.583], [8.234, 2.994, 7.404], [7.597, 10.141, 10.671], [9.153, 5.465, 6.674], [4.296, 6.492, 13.545], [6.35, 8.77, 13.209], [6.089, 9.77, 6.884], [7.452, 8.557, 14.373], [6.842, 2.581, 11.358], [8.081, 5.749, 8.992], [0.216, 9.784, 10.947], [1.524, 3.18, 11.759], [5.876, 3.805, 6.264], [0.567, 8.617, 12.04], [3.695, 8.12, 17.003], [5.993, 5.523, 10.818], [1.843, 4.231, 10.549], [10.291, 7.312, 7.987], [7.688, 7.738, 7.462], [4.943, 3.433, 7.575], [5.223, 9.88, 13.653], [8.811, 6.591, 7.795], [9.366, 3.856, 6.521], [3.839, 0.305, 6.22], [3.791, 8.523, 10.841], [5.399, 0.698, 6.616], [3.43, 4.528, 10.384], [9.032, 4.09, 14.288], [7.473, 2.728, 12.822], [0.898, 4.727, 15.506], [9.803, 5.049, 15.352], [7.574, 3.375, 14.268], [5.242, 8.067, 8.674], [7.653, 3.552, 10.34], [6.423, 5.746, 16.912], [3.756, 8.474, 9.246], [8.5, 3.417, 5.132], [6.584, 8.789, 8.052], [5.299, 3.062, 11.443], [9.728, 2.139, 16.518], [1.533, 9.385, 7.071], [3.312, 3.668, 7.365], [7.314, 9.8, 9.1], [6.995, 9.092, 11.75], [0.505, 9.265, 9.464], [5.182, 1.82, 7.807], [8.376, 1.191, 16.178], [8.821, 2.798, 18.827], [4.741, 4.578, 11.314], [1.046, 8.33, 8.25], [1.204, 0.538, 11.298], [7.694, 10.365, 23.322], [4.196, 1.301, 24.849], [9.273, 5.452, 19.301], [9.017, 8.34, 15.622], [2.516, 9.845, 19.15], [4.275, 6.105, 19.602], [7.588, 10.107, 21.201], [0.408, 7.656, 20.448], [9.312, 3.792, 20.705], [9.441, 6.233, 23.041], [0.689, 5.114, 23.326], [2.444, 0.977, 23.038], [2.442, 6.225, 23.031], [7.61, 0.644, 17.442], [9.444, 0.982, 23.03], [2.53, 2.011, 19.043], [0.792, 6.053, 19.22], [5.944, 7.701, 24.423], [0.692, 1.299, 24.85], [7.828, 7.696, 20.268], [4.245, 0.914, 19.415], [0.689, 3.742, 24.8], [2.708, 4.757, 18.926], [6.009, 4.979, 19.36], [4.188, 3.743, 24.804], [7.504, 6.335, 18.547], [2.441, 3.699, 22.844], [4.184, 10.095, 21.107], [5.996, 3.508, 20.749], [7.691, 6.553, 24.856], [8.251, 7.81, 17.343], [0.833, 10.071, 21.179], [9.013, 4.671, 16.763], [0.776, 4.879, 21.067], [9.442, 8.956, 22.843], [5.942, 8.954, 22.84], [6.01, 8.683, 20.707], [9.443, 7.703, 24.428], [4.193, 6.552, 24.845], [2.844, 7.225, 13.367], [9.444, 3.706, 22.842], [7.672, 4.833, 21.294], [2.444, 7.698, 24.419], [2.443, 8.951, 22.835], [9.444, 2.45, 24.424], [5.944, 0.982, 23.032], [5.944, 2.448, 24.428], [2.408, 3.424, 20.626], [7.768, 2.348, 20.976], [7.694, 1.3, 24.85], [0.693, 10.365, 23.322], [2.443, 2.448, 24.428], [9.383, 8.902, 20.763], [4.111, 4.857, 21.179], [7.692, 8.995, 24.796], [2.509, 8.646, 20.768], [4.192, 8.993, 24.793], [7.695, 3.741, 24.798], [4.192, 5.11, 23.325], [5.944, 6.229, 23.034], [7.693, 5.117, 23.328], [0.507, 8.902, 15.516], [5.906, 2.105, 19.23], [5.706, 7.51, 18.889], [0.695, 8.993, 24.794], [4.194, 10.364, 23.322], [4.14, 2.362, 20.936], [7.605, 0.967, 19.469], [0.695, 6.552, 24.852], [9.438, 10.416, 19.434], [5.938, 3.703, 22.847], [5.967, 10.034, 19.198], [2.172, 2.188, 16.035], [0.749, 7.072, 17.516], [0.539, 2.383, 20.619], [4.03, 1.276, 15.291], [4.262, 4.103, 16.443], [1.856, 8.714, 17.16], [2.262, 3.957, 16.831], [9.549, 6.561, 14.891], [3.258, 9.556, 12.648], [0.858, 6.641, 12.707], [0.72, 0.55, 15.441], [4.336, 7.538, 21.068], [5.554, 9.044, 17.138], [0.882, 0.727, 19.418], [0.589, 3.871, 18.094], [9.104, 10.5, 15.379], [0.832, 10.586, 17.472], [2.561, 7.201, 19.37], [6.342, 4.332, 14.682], [4.415, 10.95, 17.304], [5.479, 7.416, 12.982], [2.611, 10.201, 15.217]]}, "run_times": ["melt and quench of 2 cells with the learned potential PET-MAD, 64 runs (166 atoms): 2,964 to 5,564 s each on 4 vCPUs (AMD EPYC).", "r²SCAN relaxation, 128 runs (166 atoms): 110 to 725 s each on 16 vCPUs (AMD EPYC, Intel Xeon).", "HSE06 single point, 4 runs (166 atoms): 494 to 808 s each on 16 vCPUs (AMD EPYC, Intel Xeon)."]}